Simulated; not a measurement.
{"formula": "Y5AsTe4", "space_group": "I4/mmm", "property": "Bader charges", "method": {"name": "r²SCAN+rVV10, with Bader's analysis of the density", "program": "our DFT code", "known_error": "In our tests on over 100 crystals, our DFT code's and VASP's mean charges of an element differed by 0.01 e in the median, and by about 0.3 e at most, in perchlorates, where our DFT code's match a calculation with all the electrons."}, "notes": ["Sites are numbered by element in the order of the structure's list, and are given only where an element's atoms differ by 0.05 e or more.", "A Bader charge is not an oxidation state: in a salt it's usually smaller, and in an alloy it also counts how the atoms share the space.", "Our own script averages the atoms' charges, and gives any maximum of the density on a bond between two like atoms of a non-metal or metalloid to those atoms.", "Electrons between the atoms, as in an electride, count as an atom's unless the density has a maximum there.", "The values leave out spin–orbit coupling."], "values": {"mean_charges_e": {"Y": 1.64, "As": -2.05, "Te": -1.54}, "charges_of_unlike_sites_e": {"Y1": 1.73, "Y2": 1.55, "Y3": 1.69, "Te1": -1.48, "Te2": -1.6}, "mean_basin_volumes_Å3": {"Y": 17.2, "As": 36.0, "Te": 39.7}}, "structure": {"cell": {"a": 4.24, "c": 31.24}, "sites": [["Y", "2a", 0, 0, 0], ["Y", "4e", 0, 0, 0.2111], ["Y", "4e", 0, 0, 0.4118], ["As", "2b", 0, 0, 0.5], ["Te", "4e", 0, 0, 0.1021], ["Te", "4e", 0, 0, 0.3095]], "relaxed_in": "r²SCAN+rVV10", "starting_structure": "a calculated one from the Alexandria database"}, "ground_state": {"method": "r²SCAN+rVV10", "program": "our DFT code", "energy_above_hull_meV_per_atom": 35, "magnetic_order": "none"}, "run_times": {"this_property": ["Our DFT code, r²SCAN+rVV10 single point with Bader charges (10 atoms, 324 k-points): 42 s on 4 vCPUs (AMD EPYC)."]}}